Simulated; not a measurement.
{"formula": "Rb2NpCl6", "space_group": "Fm-3m", "property": "effective masses", "method": {"name": "r²SCAN+rVV10 without spin–orbit coupling or phonons, as the bare bands' conductivity masses, averaged over each edge's carriers at 300 K", "program": "The DFT code and BoltzTraP2 26.3.1"}, "notes": ["The distance to the next band is the least at one k-point, among the states within 0.1 eV of the edge.", "A density-of-states mass is that of one band with both spins which would hold as many carriers.", "The moments are held in their order, which a real crystal may have lost at 300 K. Another order, even of nearly the same energy, can halve or double a heavy mass.", "In reality an actinide's 5f bands are much changed by spin–orbit coupling and by correlation, which are left out, so the figures for any edge that is made of them are only a rough guide.", "The remaining notes are on the crystal's structure and ground state.", "A partly filled 5f shell has several states in r²SCAN, and a calculation can end in one that is up to 0.1 eV per atom above the lowest, with another gap and another ranking of the magnetic orders.", "The ground state's moments on neptunium are the spins alone, without the orbital moments that spin–orbit coupling brings. The real moments on neptunium, and their order, may be quite different, or they may vanish.", "r²SCAN puts the filled 5f levels of neptunium too high and the empty ones too low, so the real gap may be much wider than r²SCAN's, as it was by 1.5 to 2 eV in our tests of three dioxides.", "With spin–orbit coupling a gap in r²SCAN+rVV10 is usually too narrow, so it needn't be nearer the real one than the gap without.", "r²SCAN+rVV10 can choose the wrong magnetic order, or give one to a crystal that really has none."], "caution": "Some of these results are doubtful; see the notes after them.", "structure": {"cell": {"a": 10.274}, "sites": [["Rb", "8c", 0.25, 0.25, 0.25], ["Np", "4a", 0, 0, 0], ["Cl", "24e", 0.2525, 0, 0]], "relaxed_in": "r²SCAN+rVV10", "starting_structure": "a calculated one, made by putting other elements into a structure from the Materials Project or the Crystallography Open Database and relaxing it with the learned potential PET-OMat"}, "values": {"electron_mass_mₑ": 6.3, "electron_density_of_states_mass_mₑ": 6.9, "effective_density_of_conduction_states_at_300_K_per_cm3": 4.6e+20, "conduction_bottom_at": "L", "distance_to_the_next_conduction_band_of_its_spin_eV": 0.0, "distance_to_the_conduction_bottom_of_the_other_spin_eV": 0.49, "hole_mass_mₑ": 9.7, "hole_density_of_states_mass_mₑ": 8.6, "effective_density_of_valence_states_at_300_K_per_cm3": 6.3e+20, "valence_top_at": "L", "distance_to_the_next_valence_band_of_its_spin_eV": 0.0, "distance_to_the_valence_top_of_the_other_spin_eV": 1.25}, "ground_state": {"method": "r²SCAN+rVV10", "program": "dft", "energy_above_hull_meV_per_atom": 6, "magnetic_order": "ferromagnetic", "kind_of_order_is_decided_in_this_method": false}, "notes_on_the_results": {"notes": ["The gap of these bands, 1.75 eV, is well under HSE06's, 3.59, so their edges may be other states than the real ones, or have other shapes.", "The remaining notes are on the crystal's structure and ground state.", "The crystal lies 6 meV per atom above another structure of this formula, one built by analogy with a form of Rb₂PuCl₆, in space group P6_3mc.", "The magnetic order is undecided, since the lowest states are too close to rank with confidence. The spins lie 7.3 Å or more apart and hardly couple, so they would be paramagnetic at all but the lowest temperatures.", "The gap depends on the order: in r²SCAN+rVV10 and on the same k-points, another state, with opposed spins and no net moment, has a gap that is 0.12 eV wider."], "on_the_method": {"known_error": "We have no test on magnets or on bands as narrow as its electrons' and holes', whose masses depend strongly on the functional, and whose real carriers often hop as small polarons."}}, "run_times": {"this_property": ["r²SCAN+rVV10 single point with band energies, 4 runs (9 atoms, 6×6×6 k-mesh, spin-polarised): from 12 s (bands at 79 k-points) to 40 s (bands at 320 k-points) on 16 vCPUs, summing to 95 s.", "r²SCAN+rVV10 single point with band energies (9 atoms, 6×6×6 k-mesh, bands at 6 k-points, spin-polarised): 58 s on 4 vCPUs (Intel Xeon).", "BoltzTraP2, band interpolation and Boltzmann transport (9 atoms, 8 bands, 77 irreducible k-points): 4 s on 4 vCPUs (AMD EPYC).", "Together these used 29 vCPU-minutes."]}}